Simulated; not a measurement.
{"formula": "ScB2C2", "space_group": "Pbam", "property": "plasma frequency and Fermi velocity", "method": {"name": "r²SCAN", "program": "The DFT code and BoltzTraP2 26.3.1", "known_error": "In our tests on 28 metals, its plasma frequencies missed the measured ones by 13% in the median and were mostly too high, most of all in the magnets Fe and FeSn, at 1.7 and 2.6 times the measured."}, "notes": ["BoltzTraP2 interpolated the bands from 204 irreducible k-points. The sums over the Fermi surface are at 300 K, without spin–orbit coupling. The plasma frequency is Drude's, unscreened. All electrons are taken to have one mean free path λ, which isn't calculated. Correlations that make electrons heavier are left out."], "values": {"plasma_frequency_eV": 4.4, "rms_fermi_velocity_1e5_m_per_s": 6.14, "resistivity_times_mean_free_path_1e-16_ohm_m2": 16.5, "lowest_plasma_frequency_eV": 3.64, "highest_plasma_frequency_eV": 5.56, "resistivity_times_mean_free_path_along_best_axis_1e-16_ohm_m2": 10.5, "resistivity_times_mean_free_path_along_worst_axis_1e-16_ohm_m2": 23.1}, "structure": {"cell": {"a": 5.267, "b": 10.172, "c": 3.444}, "sites": [["Sc", "4g", 0.1385, 0.1483, 0], ["B", "4h", 0.013, 0.6888, 0.5], ["B", "4h", 0.1439, 0.9646, 0.5], ["C", "4h", 0.1073, 0.5447, 0.5], ["C", "4h", 0.2026, 0.8092, 0.5]], "relaxed_in": "r²SCAN", "starting_structure": "a calculated one from the Materials Project"}, "ground_state": {"method": "r²SCAN", "program": "dft", "energy_above_hull_meV_per_atom": 4, "magnetic_order": "none"}, "notes_on_the_results": {"notes": ["The plasma frequency is 5.56 eV along c, 3.73 along a and 3.64 along b, with a root mean square of 4.40.", "The resistivity times λ is 10.5 × 10⁻¹⁶ Ω m² along c, 22.7 along a and 23.1 along b, with a harmonic mean of 16.5."]}, "run_times": {"this_property": ["r²SCAN single point with band energies, 3 runs (20 atoms, 240 k-points): from 8 s (bands at 88 k-points) to 23 s (bands at 204 k-points) on 16 vCPUs (Intel Xeon), summing to 48 s.", "BoltzTraP2, band interpolation and Boltzmann transport, 2 runs (20 atoms, 4 bands): 4 s (88 irreducible k-points) and 4 s (204 irreducible k-points) on 4 vCPUs (AMD EPYC).", "Together these used 13 vCPU-minutes."]}}